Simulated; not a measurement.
{"formula": "ErMgAg", "space_group": "P-62m", "property": "optical response and colour of a metal", "method": {"name": "r²SCAN", "program": "our DFT code", "known_error": "In our tests on 21 metals, its reflectance near 633 nm missed the measured one by 4 percentage points in the median, but by 19 to 28 in copper, TiN and AuAl₂, and in an earlier test by 38 in VN."}, "notes": ["The spectrum is that of independent particles, without local fields or spin–orbit coupling. The free electrons' damping isn't calculated, but taken as 0.1 eV. The transitions between bands are smeared by 0.1 eV, and their lifetimes, which would smooth peaks and dips, are left out.", "A reflectance is a flat surface's at normal incidence, and the colour is that of its mirror reflection in daylight. They and ε are means over polarisations. The film is free-standing and has that mean ε, and the sunlight is AM1.5G. The sphere is far smaller than the wavelength, and a value for a range is a mean over photon energy.", "r²SCAN puts the filled d bands of Ag too high, so any transitions from them begin too low, in a true metal by some tenths of an eV. The 4f electrons of Er are held in the core, so every transition from or to them is missing.", "The lowest plasmon is taken as the first energy at which ε₁ rises through zero with an ε₂ under 2, or under 5 if that zero is sharp. The strongest peak of energy loss can lie far higher. Over 8 eV ε₁ often grazes zero, so the plasmon can be many eV wide, and another zero could have counted. Its energy hasn't been tested against measurement.", "The remaining notes are on the crystal's structure and ground state.", "Er is calculated as trivalent, with its 4f electrons held in the core, so their moment and levels are left out. Its PAW file is pslibrary's, regenerated with an added f projector that was set by agreement with VASP."], "values": {"unscreened_plasma_energy_of_free_electrons_eV": 4.03, "least_unscreened_plasma_energy_over_polarisations_eV": 3.38, "polarisation_of_plasmon_and_onset": "along c", "interband_onset_eV": null, "reflectance_percent": {"450 nm": 59, "550 nm": 69, "633 nm": 69, "650 nm": 68}, "permittivity_at_633_nm": {"ε1": -12, "ε2": 18}, "interband_ε2": {"0.5 eV": 105, "0.75 eV": 49, "1 eV": 28, "1.25 eV": 20, "1.5 eV": 19, "2 eV": 16, "3 eV": 6.8, "5 eV": 5.3}, "plasmonic_quality_−ε1/ε2_at_633_nm": 0.71, "colour_CIELAB": {"L*": 86, "a*": -2, "b*": 7, "C*": 7}, "sunlight_absorbed_by_an_opaque_piece_percent": 32, "daylight_through_a_10_nm_film_percent": 29, "absorption_of_a_small_sphere_in_water_um2_per_um3": {"400 to 700 nm": 24, "700 to 1350 nm": 5.5}, "mean_interband_ε2_from_800_to_2500_nm": 38}, "structure": {"cell": {"a": 7.564, "c": 4.136}, "sites": [["Er", "3f", 0.4138, 0, 0], ["Mg", "3g", 0.7546, 0, 0.5], ["Ag", "1a", 0, 0, 0], ["Ag", "2d", "1/3", "2/3", 0.5]], "relaxed_in": "r²SCAN", "starting_structure": "a calculated one from the Materials Project"}, "ground_state": {"method": "r²SCAN", "program": "our DFT code", "energy_above_hull_meV_per_atom": 0, "magnetic_order_without_4f_moments": "none"}, "notes_on_the_results": {"notes": ["The free electrons' plasma energy is 4.03 eV (3.4 across c and 5.1 along c). The plasmon is given for light polarised along c, where the crystal conducts best. That polarisation's ε₁ first rises through zero at 4.39 eV, but with an ε₂ of 4.3 that is too damped to count as a plasmon. With such a loss a zero counts only if its width is under a fifth of its energy, and this one's width is 3.37 eV. The lowest zero that is sharp, or has little loss, is the plasmon at 11.92 eV.", "Up to 8 eV, the mean ε₂ of the transitions between bands has a local peak of 5.6 at 5.9 eV. For light polarised along c, the ε₂ of the transitions between bands is already over 1 at 0.3 eV, the lowest energy that is looked at, so no onset is given. A clear window, in which it stays under 1 just above the plasmon, is looked for only where the plasmon lies under 5 eV.", "At 633 nm, depending on the polarisation, it reflects 68% across c and 70% along c, a contrast of 3 points by the unrounded values.", "Between 0.5 and 5 eV, a small sphere of it in water absorbs with its most prominent peak at 3.80 eV, where its cross-section for each volume is 122 μm² per μm³ and ε is −2.8 + 2.9i for the polarisation that absorbs most. The sphere's plasmon needs ε₁ near −3.5 and a small ε₂.", "From 4.90 eV to 5.15 eV, ε₁ is negative for one polarisation and positive for another, and that is the widest of several such stretches. But to count as hyperbolic it has to be larger in size than ε₂ in both, and no such range is 0.05 eV wide. Within that stretch it comes nearest at 5.00 eV, where ε is 1.3 + 5.2i across c and −0.65 + 5.6i along c."]}, "run_times": {"this_property": ["Our DFT code, r²SCAN single point with independent-particle optics (9 atoms, 396 k-points, 73 empty bands): 17 min on 4 vCPUs (AMD EPYC)."]}}